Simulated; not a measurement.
{"formula": "Ca3Mn2O7", "space_group": "Cmc2_1", "property": "magnetic ground state among collinear orders", "method": {"name": "r²SCAN+U (U = 1.7 eV on Mn)", "program": "dft", "known_error": "On oxides and halides with a U in our tests, it told rightly whether a magnet has a net moment or is an antiferromagnet in 158 of 184, missed measured ordered moments by 0.3 μB on average, and gave an order to 10 of 11 that really have none."}, "notes": ["The moments are spins alone, and a site's is that within a sphere whose radius is about 0.4 of its atom's shortest bond.", "In our tests on oxides, the gap in r²SCAN with a U missed measured ones by 0.5 eV on average, and was about as often too wide as too narrow."], "caution": "Some of these results are doubtful; see the notes after them.", "values": {"magnetic_order": "antiferromagnetic", "kind_of_order_is_decided_in_this_method": true, "net_moment_μB_per_formula_unit": 0.0, "site_moments_μB": {"Mn": [2.52, -2.52]}, "list_of_orders": [{"order": "the ground state's order (spins opposed in all of the Mn–Mn pairs at 3.72 Å, all at 3.79 Å and none at 5.25 Å)", "energy_meV_per_magnetic_atom": -22}, {"order": "spins opposed in all of the Mn–Mn pairs at 3.72 Å, none at 3.79 Å and none at 5.25 Å", "energy_meV_per_magnetic_atom": -20}, {"order": "spins opposed in half of the Mn–Mn pairs at 3.72 Å, all at 3.79 Å and all at 5.25 Å", "energy_meV_per_magnetic_atom": -17.6}, {"order": "spins opposed in half of the Mn–Mn pairs at 3.72 Å, all at 3.79 Å and half at 5.25 Å", "energy_meV_per_magnetic_atom": -14.6}, {"order": "parallel spins", "energy_meV_per_magnetic_atom": 0}]}, "structure": {"cell": {"a": 19.327, "b": 5.245, "c": 5.243}, "sites": [["Ca", "4a", 0, 0.253, 0], ["Ca", "8b", 0.1866, 0.2562, 0.9436], ["Mn", "8b", 0.098, 0.2492, 0.4688], ["O", "4a", 0, 0.1928, 0.46], ["O", "8b", 0.0866, 0.4619, 0.7573], ["O", "8b", 0.108, 0.0373, 0.1823], ["O", "8b", 0.1955, 0.2914, 0.4743]], "relaxed_in": "r²SCAN+U (U = 1.7 eV on Mn)", "starting_structure": "a measured one from the Crystallography Open Database"}, "measured": ["The measured magnetic order is antiferromagnetic, in a G-type pattern, by neutron diffraction, at low temperature (quoted by Matar et al., arXiv:cond-mat/0611150, 2006).", "A real order can be non-collinear, or repeat over a longer distance than any of the few arrangements that are calculated."], "ground_state": {"method": "r²SCAN+U", "program": "dft", "energy_above_hull_meV_per_atom": 5}, "notes_on_the_results": {"notes": ["By their coarse meshes of k-points, the list's energies can be several meV off.", "Spins are opposed in all of the Mn–Mn pairs at 3.71 Å and in all at 3.79 Å. The spins form (110) layers 1.0 to 1.5 Å apart, two up and two down. The pairs that O bridges at over 140° are Mn–O–Mn at 3.71 Å (158 to 160°) and 3.79 Å (162°), all opposed.", "This is the lowest state found from 20 collinear starts. The list's distances and energies, per Mn, are from rougher runs with fewer k-points, on the structure relaxed from parallel spins. With the two compared states relaxed and with the full k-points, this state lies 25 meV per Mn below parallel spins. The list leaves out further states, from −12.6 up."]}}